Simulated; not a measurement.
{"formula": "La2SiO4I2", "space_group": "P-1", "property": "electric field gradients and quadrupole couplings", "method": {"name": "r²SCAN+rVV10", "program": "dft", "known_error": "In our tests on 74 crystals, 83 quadrupole couplings of various elements lay typically 10% from the measured ones, and within 25% four times in five, though small ones can be far off."}, "notes": ["The gradients are for atoms at rest. Vzz is the tensor's principal value of largest size. A coupling is the size of eQVzz/h, for the isotope's tabulated quadrupole moment Q (Stone, IAEA, INDC(NDS)-0833, 2021). A site's number counts its element's sites in the structure's order.", "Spin–orbit coupling is left out, which can move the gradients at and beside I. In our tests it moved some heavy elements' by next to nothing, and Bi's in Bi₂Se₃ by over half.", "The remaining notes are on the crystal's structure and ground state.", "The gap in r²SCAN+rVV10 is typically 20 to 30% too narrow, by our tests.", "With spin–orbit coupling a gap in r²SCAN+rVV10 is usually too narrow, so it needn't be nearer the real one than the gap without."], "caution": "Some of these results are doubtful; see the notes after them.", "structure": {"cell": {"a": 8.443, "b": 8.555, "c": 11.933, "alpha": 109.26, "beta": 99.2, "gamma": 90.04}, "sites": [["La", "2i", 0.1378, 0.2824, 0.309], ["La", "2i", 0.2141, 0.0694, 0.6309], ["La", "2i", 0.2765, 0.782, 0.3089], ["La", "2i", 0.3457, 0.5704, 0.6316], ["Si", "2i", 0.0552, 0.6963, 0.4767], ["Si", "2i", 0.4338, 0.1968, 0.477], ["O", "2i", 0.0548, 0.8556, 0.4303], ["O", "2i", 0.1244, 0.7639, 0.6222], ["O", "2i", 0.125, 0.3744, 0.5339], ["O", "2i", 0.183, 0.5776, 0.4064], ["O", "2i", 0.2741, 0.0779, 0.4074], ["O", "2i", 0.3905, 0.8732, 0.5332], ["O", "2i", 0.4132, 0.356, 0.4305], ["O", "2i", 0.4306, 0.2643, 0.6226], ["I", "2i", 0.0155, 0.0949, 0.8622], ["I", "2i", 0.1462, 0.5453, 0.8414], ["I", "2i", 0.3524, 0.4061, 0.1374], ["I", "2i", 0.49, 0.9579, 0.1606]], "relaxed_in": "r²SCAN+rVV10", "starting_structure": "a calculated one from the Materials Project"}, "values": {"sites": {"La1": {"Vzz_1e21_V_per_m2": -9.51, "asymmetry": 0.74, "isotope": "139La", "quadrupole_coupling_size_MHz": 47.3, "highest_NQR_line_MHz": 9.55}, "La2": {"Vzz_1e21_V_per_m2": -16.6, "asymmetry": 0.2, "isotope": "139La", "quadrupole_coupling_size_MHz": 82.7, "highest_NQR_line_MHz": 17.7}, "La3": {"Vzz_1e21_V_per_m2": -9.34, "asymmetry": 0.78, "isotope": "139La", "quadrupole_coupling_size_MHz": 46.5, "highest_NQR_line_MHz": 9.32}, "La4": {"Vzz_1e21_V_per_m2": -16.8, "asymmetry": 0.18, "isotope": "139La", "quadrupole_coupling_size_MHz": 83.6, "highest_NQR_line_MHz": 17.9}, "Si1": {"Vzz_1e21_V_per_m2": -2.1, "asymmetry": 0.13}, "Si2": {"Vzz_1e21_V_per_m2": -2.11, "asymmetry": 0.16}, "O1": {"Vzz_1e21_V_per_m2": 2.46, "asymmetry": 0.41, "isotope": "17O", "quadrupole_coupling_size_MHz": 1.52, "highest_NQR_line_MHz": 0.442}, "O2": {"Vzz_1e21_V_per_m2": 2.3, "asymmetry": 0.69, "isotope": "17O", "quadrupole_coupling_size_MHz": 1.42, "highest_NQR_line_MHz": 0.396}, "O3": {"Vzz_1e21_V_per_m2": 3.82, "asymmetry": 0.17, "isotope": "17O", "quadrupole_coupling_size_MHz": 2.36, "highest_NQR_line_MHz": 0.705}, "O4": {"Vzz_1e21_V_per_m2": 3.39, "asymmetry": 0.03, "isotope": "17O", "quadrupole_coupling_size_MHz": 2.1, "highest_NQR_line_MHz": 0.629}, "O5": {"Vzz_1e21_V_per_m2": 3.37, "asymmetry": 0.04, "isotope": "17O", "quadrupole_coupling_size_MHz": 2.09, "highest_NQR_line_MHz": 0.626}, "O6": {"Vzz_1e21_V_per_m2": 3.83, "asymmetry": 0.14, "isotope": "17O", "quadrupole_coupling_size_MHz": 2.37, "highest_NQR_line_MHz": 0.709}, "O7": {"Vzz_1e21_V_per_m2": 2.47, "asymmetry": 0.4, "isotope": "17O", "quadrupole_coupling_size_MHz": 1.53, "highest_NQR_line_MHz": 0.446}, "O8": {"Vzz_1e21_V_per_m2": 2.27, "asymmetry": 0.74, "isotope": "17O", "quadrupole_coupling_size_MHz": 1.4, "highest_NQR_line_MHz": 0.387}, "I1": {"Vzz_1e21_V_per_m2": 2.42, "asymmetry": 0.68, "Vzz_axis": "at 84° to its shortest bond (to La)", "isotope": "127I", "quadrupole_coupling_size_MHz": 40.2, "highest_NQR_line_MHz": 11.2}, "I2": {"Vzz_1e21_V_per_m2": -7.21, "asymmetry": 0.7, "Vzz_axis": "at 75° to its shortest bond (to La)", "isotope": "127I", "quadrupole_coupling_size_MHz": 120, "highest_NQR_line_MHz": 33.4}, "I3": {"Vzz_1e21_V_per_m2": -2.5, "asymmetry": 0.95, "Vzz_axis": "at 22° to its shortest bond (to La)", "isotope": "127I", "quadrupole_coupling_size_MHz": 41.6, "highest_NQR_line_MHz": 11.1}, "I4": {"Vzz_1e21_V_per_m2": -8.26, "asymmetry": 0.67, "Vzz_axis": "at 71° to its shortest bond (to La)", "isotope": "127I", "quadrupole_coupling_size_MHz": 137, "highest_NQR_line_MHz": 38.4}}}, "ground_state": {"method": "r²SCAN+rVV10", "program": "dft", "energy_above_hull_meV_per_atom": 7, "magnetic_order": "none"}, "notes_on_the_results": {"notes": ["By Löwdin's projections, I2's p orbital along the axis of Vzz holds 1.84 electrons, and the two across it 1.78 each on average; I3's p orbital along the axis of Vzz holds 1.78 electrons, and the two across it 1.77 each on average; I4's p orbital along the axis of Vzz holds 1.83 electrons, and the two across it 1.78 each on average. These counts move charge from anions to cations, so they compare only between sites with like neighbours, and to about 0.03 electron. In our tests an imbalance of under 0.2 electron followed the gradient poorly.", "Where the asymmetry is near 1, Vzz's sign and axis say little.", "The remaining notes are on the crystal's structure and ground state.", "The ground state's band edges weren't searched for again with spin–orbit coupling, so its gap with that may be too wide."]}, "run_times": {"this_property": ["r²SCAN+rVV10 single point with electric field gradients (36 atoms, 54 k-points): 41 s on 16 vCPUs (AMD EPYC).", "r²SCAN+rVV10 single point (36 atoms, 54 k-points): 55 s on 16 vCPUs (AMD EPYC).", "Together these used 26 vCPU-minutes."]}}